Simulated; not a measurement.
{"formula": "AgSnSbS4", "space_group": "Imma", "property": "band gap", "method": {"name": "HSE06, without phonons or spin–orbit coupling, but for the values that name the coupling", "program": "dft", "known_error": "In our tests on 80 compounds of Cu or Ag, HSE06 missed the measured gap by 0.35 eV on average, and was usually too narrow."}, "notes": ["The change that spin–orbit coupling makes to the gap is from HSE06 made self-consistent with it.", "Coordinates of k are in the reciprocal axes of the conventional cell."], "structure": {"cell": {"a": 7.741, "b": 7.839, "c": 11.047}, "sites": [["Ag", "4e", 0, 0.25, 0.6237], ["Sn", "4c", 0.25, 0.25, 0.25], ["Sb", "4a", 0, 0, 0], ["S", "8h", 0, 0.0237, 0.2504], ["S", "8i", 0.2458, 0.25, 0.0198]], "relaxed_in": "r²SCAN", "starting_structure": "a calculated one from the Alexandria database"}, "values": {"band_gap_eV": 0.43, "gap_type": "indirect", "valence_top_at": "zone-boundary point k = (0, 0, 1)", "conduction_bottom_at": "Γ", "least_direct_gap_eV": 1.24, "least_direct_gap_at": "Γ", "band_gap_with_spin_orbit_eV": 0.42, "least_direct_gap_with_spin_orbit_eV": 1.24}, "ground_state": {"method": "r²SCAN", "program": "dft", "energy_above_hull_meV_per_atom": 45, "band_gap_eV": 0.06, "band_gap_with_spin_orbit_eV": 0.06, "magnetic_order": "none"}, "run_times": {"this_property": ["HSE06 single point with band energies, 2 runs (14 atoms): 12 s (16 k-points, bands at 1 k-point) and 28 s (48 k-points, bands at 3 k-points) on 16 vCPUs (AMD EPYC).", "HSE06 single point (14 atoms, 48 k-points): 53 s on 16 vCPUs (AMD EPYC).", "HSE06+SOC single point with band energies (14 atoms, 16 k-points, bands at 1 k-point): 67 s on 32 vCPUs (AMD EPYC).", "Together these used 61 vCPU-minutes."]}}